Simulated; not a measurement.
{"formula": "Mg8Pt6Sb", "space_group": "R-3", "property": "optical response and colour of a metal", "method": {"name": "r²SCAN", "program": "dft", "known_error": "In our tests on 21 metals, its reflectance near 633 nm missed the measured one by 4 percentage points in the median, but by 19 to 28 in copper, TiN and AuAl₂, and in an earlier test by 38 in VN."}, "notes": ["The spectrum is that of independent particles, without local fields or spin–orbit coupling. The free electrons' damping isn't calculated, but taken as 0.1 eV. The transitions between bands are smeared by 0.1 eV, and their lifetimes, which would smooth peaks and dips, are left out.", "A reflectance is a flat surface's at normal incidence, and the colour is that of its mirror reflection in daylight. They and ε are means over polarisations. The film is free-standing and has that mean ε, and the sunlight is AM1.5G. The sphere is far smaller than the wavelength, and a value for a range is a mean over photon energy.", "The lowest plasmon is taken as the first energy at which ε₁ rises through zero with an ε₂ under 2, or under 5 if that zero is sharp. The strongest peak of energy loss can lie far higher. Over 8 eV ε₁ often grazes zero, so the plasmon can be many eV wide, and another zero could have counted. Its energy hasn't been tested against measurement."], "values": {"unscreened_plasma_energy_of_free_electrons_eV": 4.13, "least_unscreened_plasma_energy_over_polarisations_eV": 3.46, "polarisation_of_plasmon_and_onset": "across c", "lowest_plasmon_eV": 14.96, "interband_onset_eV": null, "reflectance_percent": {"450 nm": 54, "550 nm": 59, "633 nm": 62, "650 nm": 63}, "permittivity_at_633_nm": {"ε1": -7.7, "ε2": 15}, "interband_ε2": {"0.5 eV": 102, "0.75 eV": 61, "1 eV": 37, "1.25 eV": 22, "1.5 eV": 17, "2 eV": 14, "3 eV": 8.8, "5 eV": 4.5}, "plasmonic_quality_−ε1/ε2_at_633_nm": 0.53, "colour_CIELAB": {"L*": 82, "a*": 0, "b*": 5, "C*": 5}, "sunlight_absorbed_by_an_opaque_piece_percent": 33, "daylight_through_a_10_nm_film_percent": 31, "width_of_hyperbolic_range_eV": 0.0, "absorption_of_a_small_sphere_in_water_um2_per_um3": {"400 to 700 nm": 22, "700 to 1350 nm": 5.0}, "mean_interband_ε2_from_800_to_2500_nm": 43}, "structure": {"cell": {"a": 7.697, "c": 16.35}, "sites": [["Mg", "6c", 0, 0, 0.3337], ["Mg", "18f", -0.0001, 0.3373, 0.8826], ["Pt", "18f", 0.0006, 0.6645, 0.9484], ["Sb", "3a", 0, 0, 0]], "relaxed_in": "r²SCAN", "starting_structure": "a calculated one from the Alexandria database"}, "ground_state": {"method": "r²SCAN", "program": "dft", "energy_above_hull_meV_per_atom": 109, "magnetic_order": "none"}, "notes_on_the_results": {"notes": ["The free electrons' plasma energy is 4.13 eV (4.4 across c and 3.5 along c). The plasmon is given for light polarised across c, where the crystal conducts best. That polarisation's ε₁ first rises through zero at 6.64 eV, but with an ε₂ of 2.9 that is too damped to count as a plasmon. With such a loss a zero counts only if its width is under a fifth of its energy, and this one's width is more than that energy. The lowest zero that is sharp, or has little loss, is the plasmon at 14.96 eV.", "For light polarised across c, the ε₂ of the transitions between bands is already over 1 at 0.3 eV, the lowest energy that is looked at, so no onset is given. A clear window, in which it stays under 1 just above the plasmon, is looked for only where the plasmon lies under 5 eV.", "At 633 nm, by axis, ε is −10 + 13i across c and −2.2 + 18i along c. Depending on the polarisation, it reflects 67% across c and 54% along c, a contrast of 12 points by the unrounded values.", "The absorption of a small sphere of it in water has no strong, clear peak between 0.5 and 5 eV, but rises to 94 μm² per μm³ by 5 eV. The sphere's plasmon needs ε₁ near −3.5 and a small ε₂.", "From 6.65 eV to 8 eV, the highest that is looked at, ε₁ is negative for one polarisation and positive for another, and that is the widest of several such stretches. But to count as hyperbolic it has to be larger in size than ε₂ in both, and no such range is 0.05 eV wide. Within that stretch it comes nearest at 7.64 eV, where ε is 0.27 + 3.0i across c and −0.50 + 3.0i along c."]}, "run_times": {"this_property": ["r²SCAN single point with independent-particle optics (15 atoms, 6×6×6 k-mesh, 216 bands, k·p interpolation between the k-points): 41 s on 16 vCPUs (Intel Xeon)."]}}